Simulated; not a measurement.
{"material": "amorphous Si₆₄P₂₀B₉Al₇ oxide", "nominal_atomic_percent": {"Al": 2.32, "B": 2.98, "O": 66.89, "P": 6.62, "Si": 21.19}, "how_its_cells_were_made": "The learned potential PET-MAD-S 1.6 cooled 6 melts of about 100 atoms (starting temperature 4200 to 4500 K) at 120 K/ps, with its pressure corrected to DFT's, to 45% of their starting temperature, and then to 300 K in a few ps. VASP, in r²SCAN+rVV10 without spin, then relaxed each glass's atoms and volume at 0 K. Springs kept the hot anions from pairing. So fast a quench leaves more disorder than a real glass has, and the composition may really crystallise or unmix.", "cell": "Number 4 of 6. One cell's values scatter about the glass's.", "atoms_in_the_cell": {"Al": 2, "B": 3, "O": 69, "P": 7, "Si": 22}, "structure": {"method": "A learned potential's quench, last relaxed in r²SCAN+rVV10 by our DFT code.", "cubic_cell_side_angstrom": 11.276, "positions_angstrom": {"Al": [[2.36, 8.87, 7.02], [3.94, 5.21, 5.51]], "B": [[4.5, 9.82, 5.25], [8.23, 10.21, 8.3], [6.73, 2.73, 4.42]], "O": [[10.7, 6.99, 5.13], [4.96, 11.11, 4.95], [7.56, 11.19, 8.95], [9.26, 4.23, 0.18], [2.23, 3.76, 0.1], [0.43, 1.02, 8.67], [2.85, 8.54, 2.59], [9.0, 2.03, 1.55], [5.77, 5.76, 0.57], [10.19, 6.6, 0.99], [1.09, 8.24, 0.76], [4.6, 3.97, 1.95], [9.4, 9.66, 8.77], [2.22, 3.05, 2.6], [11.01, 1.1, 6.05], [1.32, 7.4, 7.75], [3.47, 1.53, 11.23], [2.89, 3.09, 9.0], [10.48, 11.16, 2.05], [5.61, 5.08, 6.16], [1.19, 2.97, 7.08], [10.69, 9.18, 3.66], [2.98, 4.93, 6.92], [7.77, 9.74, 7.1], [10.0, 8.82, 11.15], [9.92, 2.67, 7.87], [1.44, 10.35, 7.55], [3.9, 3.82, 4.46], [4.28, 1.54, 3.04], [9.07, 2.69, 5.43], [10.75, 2.05, 3.51], [0.5, 10.16, 9.89], [9.58, 0.18, 10.62], [6.47, 8.42, 1.19], [9.99, 4.96, 6.68], [3.62, 8.19, 0.0], [0.32, 4.58, 1.56], [8.33, 9.77, 2.41], [0.36, 2.04, 1.02], [9.32, 4.74, 2.74], [6.29, 2.7, 5.71], [7.26, 10.83, 0.28], [2.61, 10.5, 0.64], [3.83, 9.52, 6.36], [7.81, 2.04, 10.5], [7.64, 4.05, 7.26], [10.09, 9.32, 6.17], [6.84, 3.56, 1.0], [2.58, 0.14, 9.53], [0.18, 6.92, 9.96], [4.82, 3.74, 10.77], [7.31, 6.28, 2.55], [3.13, 8.8, 8.84], [5.12, 7.26, 9.48], [9.26, 0.12, 4.35], [1.08, 5.02, 8.7], [2.68, 6.53, 9.75], [6.73, 1.53, 3.75], [4.79, 10.72, 10.58], [8.0, 8.72, 4.83], [1.38, 8.77, 5.51], [5.37, 3.26, 7.98], [7.02, 3.88, 3.73], [8.32, 5.76, 4.92], [5.83, 10.74, 2.43], [3.38, 6.66, 4.71], [4.78, 8.88, 4.28], [4.77, 6.89, 2.58], [8.75, 7.39, 6.88]], "P": [[6.11, 3.8, 6.85], [8.6, 8.8, 6.16], [3.8, 7.79, 9.74], [5.5, 4.27, 0.77], [1.32, 6.52, 8.97], [3.49, 0.0, 10.86], [1.26, 11.01, 8.85]], "Si": [[2.56, 8.85, 1.05], [1.29, 3.33, 1.34], [10.47, 1.48, 2.0], [6.96, 9.93, 1.59], [5.46, 0.53, 3.59], [9.63, 10.3, 3.17], [7.97, 0.43, 10.43], [10.0, 1.48, 4.83], [6.1, 6.95, 1.73], [11.04, 7.63, 0.12], [7.95, 5.16, 3.5], [8.28, 2.97, 0.46], [3.35, 3.02, 10.51], [11.16, 8.57, 5.1], [10.08, 5.04, 1.36], [2.15, 4.01, 7.87], [10.15, 10.04, 10.14], [9.48, 6.28, 5.89], [9.11, 3.6, 6.8], [3.74, 3.06, 3.11], [3.87, 7.73, 3.63], [0.01, 1.95, 7.38]]}}, "density": {"method": "The volume that VASP's r²SCAN+rVV10 gave after the learned potential's quench.", "known_error": "It was 4% from the measured density (root mean square) in 45 oxide glasses and dense films.", "g_per_cm3": 2.35}, "thermal_conductivity": {"method": "Calculated by the harmonic theory of Allen and Feldman, in r²SCAN+rVV10 without spin, by our plane-wave PAW DFT code. That relaxed the cell's atoms again at its volume, to 0.003 eV/Å, and found its force constants by perturbation theory, at 500 eV and Γ. They were interpolated to 4×4×4 wavevectors, with the long-ranged forces of the Born charges. A mode's diffusivity sums its couplings to the others by the heat flux, and we gave that sum's delta function a Gaussian's standard deviation of 1.5 meV, which is four spacings of the lower half of the modes. The modes have Bose–Einstein statistics, and the structure is frozen at every temperature. Anharmonicity, the long free paths of sound waves, any electrons' heat and a film's interfaces are left out.", "known_error": "It usually reads low, and it failed its check on films. For about 55 bulk oxide glasses at room temperature, it gave a median 0.8 of the measured value, and 0.65 to 1.1 for eight in ten. About a quarter of those were measured as diffusivities, which we multiplied by our own heat capacities. For 19 oxide and nitride films the median was 0.8 too, but that range was 0.5 to 1.6, and it predicted the changes between one laboratory's films no better than assuming none. In–Zn and In–Ga–Zn oxides read 0.45 to 0.75, and no oxide of Hf or Zr could be checked. Other temperatures are nearly unchecked, and the cold values can be much lower still, as Si₃N₄'s was at 100 K.", "at_300_k_w_per_m_k": 0.783, "along_x_y_and_z_at_300_k_w_per_m_k": [0.745, 0.95, 0.654], "by_temperature_w_per_m_k": {"100 K": 0.398, "150 K": 0.547, "200 K": 0.65, "250 K": 0.725, "300 K": 0.783, "400 K": 0.864, "500 K": 0.917, "600 K": 0.952}}, "dielectric_response": {"method": "Perturbation theory in r²SCAN+rVV10 by our DFT code, on a shifted 2×2×2 mesh, with the ions' part from the harmonic modes at Γ. One soft mode can dominate that part in a cell.", "known_error": "These weren't themselves checked against measurements. In 356 oxide cells both constants were a median 2% above those of a method in VASP, whose static constant erred by about 25% against measured oxides. That one was 1.6 to 1.8 times too high for five of nine films with much La or Zr, and only 0.4 to 0.6 of the four highest measured constants, those of Nb₂O₅, SrTa₂O₆, LaLuO₃ and a bismuth borate.", "electronic_dielectric_constant": 2.23, "static_dielectric_constant": 4.12, "mean_born_charges_e": {"Al": 2.91, "B": 2.25, "O": -1.57, "P": 3.41, "Si": 3.25}}, "run_times": ["r²SCAN+rVV10 relaxation, perturbation theory with a field and Allen–Feldman sums in our DFT code (103 atoms): 440 s on 16 vCPUs (AMD EPYC)."]}